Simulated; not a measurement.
{"property": "capture of carriers at a defect's level", "host": "β-Ga₂O₃", "formula": "Ga2O3", "space_group": "C2/m", "defect": "C on a site of O next to a vacancy of O", "symbol": "C_O–v_O", "level": "(0/-1)", "lies_on": "site 1 of O's 3 kinds (3 Ga at a mean 1.91 Å in the crystal) and site 2 of O's 3 kinds (4 Ga at a mean 2.01 Å in the crystal)", "series": ["Capture at the levels of C_O–v_O in β-Ga₂O₃", "Capture at the (0/-1) level of C_O in β-Ga₂O₃, alone and with a neighbouring defect", "Capture at the (0/-1) level of v_O in β-Ga₂O₃, alone and with a neighbouring defect"], "method": "Every value is calculated by DFT, and not measured, in our plane-wave PAW DFT code. Each is under its method's name: the screened hybrid HSE06; DD-r²SCAN, which is r²SCAN with a share of 1/ε∞ = 0.265 of unscreened exact exchange; the middle-range hybrid HISS; or plain r²SCAN, whose gap is too narrow. The cell has 170 sites, on r²SCAN's lattice, with one mean-value k-point and smooth cutoffs centred on 510 eV (HSE06 and HISS) and 540 eV (DD-r²SCAN and r²SCAN). Each charge's start came from a search of many sites, shapes and spins in r²SCAN and HSE06, on an earlier build. HSE06 relaxed those starts. To find two states that a downhill path joins, one charge's structure is then given the other charge and relaxed. Each method relaxed both states at those spins, and followed each along the line through the minima, with closed shells kept unpolarised. Lower electronic states were searched for at both minima's structures, and not at the other points. The points take a looser SCF tolerance than the default, which moved a test's energy by under 0.2 meV. Where the carrier leaves its orbital on the defect, the difference of the two curves is extended as a straight line. Levels have Kumagai and Oba's correction (Phys. Rev. B 89, 195205), and count from that method's own band edges. The ions beyond the cell are added, as a second vibration that a point charge displaces, to the relaxation energies, Huang–Rhys factors, light, barriers and cross-sections. Cross-sections follow Alkauskas, Yan and Van de Walle (Phys. Rev. B 90, 075202), on each method's anharmonic curves. All take HSE06's electron–phonon coupling with the bands within 26 meV of the edge, uncorrected for the cell's charge, and a point charge's Sommerfeld factor at HSE06's harmonic mean mass. That analysis is by our own code. There is no spin–orbit coupling, dispersion term, vibrational entropy or narrowing of the gap by vibrations.", "lab_check": {"result": "This kind missed most of the marks that were set before it was compared with measurements. Only its levels passed. The figures are HSE06's, mostly for Si, Ge and GaN, and no gate oxide or silicon nitride was checked.", "levels": "Passed in HSE06 and DD-r²SCAN, and missed in the other two. 55 of 57 were found, and missed by 0.13 eV on average (10% of the gap), and by up to 0.67. DD-r²SCAN's missed by 0.13, HISS's by 0.18 and r²SCAN's by 0.28. Differences within a host missed by 0.14 eV, which is 90% of their mean size, though those over 0.2 eV had the right sign in 93% of pairs. The only three in oxides (Ga₂O₃ and ZnO) were all about 0.4 eV too shallow (34 to 71% of their depth). HSE06's gaps of GaN and AlN are 8% too narrow, and the other hybrids' 5 to 16% too wide. Oxides' gaps may be further off.", "relaxation_energies": "Missed. 20 were too large by 0.17 eV on average (53% of the measured mean), as an offset and not a factor, and the other hybrids' were larger still. In GaN about 0.07 eV of that comes from how the measured ones are defined. Changes within a host were good to 28%, and those over 0.1 eV had the right sign in 96% of pairs. Ten phonon energies were 37% too low, largely as they leave out the ions beyond the cell.", "light": "Missed. All 16 energies were too low, by 0.45 eV on average (17%; DD-r²SCAN's missed by 12% and HISS's by 11%) and by up to 1.3 in ZnO, though changes over 0.2 eV within a host all had the right sign. Ten widths in GaN were within 11% on average, but their order was unreliable.", "cross_sections": "Missed badly. 30 of 44 got a value. The 16 that release under three times their relaxation energy were off by a median factor of 10, and by up to 10⁵. The other 14 were off by a median factor of about 6,000, and by up to 10¹⁰ or more, nearly all too low, as were all 7 at attractive centres.", "barriers": "Missed. The cross-sections' own had a value for only 11, which missed by 0.02 eV on average, or as much as their size. Of the 16 classical barriers on the curves, 8 were under 0.1 eV, and the rest were 0.12 to 2.3 eV. So a high barrier or a small cross-section here doesn't show that the real capture is slow."}, "known_error": "A random sample, of 69 levels of 25 defects, was repeated in HSE06 in a cell about twice as large, at one k-point. In gaps over 2 eV the levels moved by 0.3% of the gap on average, the relaxation energies by 1.5% of their mean and the barriers by 5% of theirs. In narrower gaps those were 1.3%, 7% and 27%, the last mostly in a few cases. Cross-sections typically moved under twofold, but at worst by over 10⁵ (in Ge). By the later, fuller set of those repeats, about one in nine distances between the minima, and one in seven Huang–Rhys factors, moved by 10% or more. Searching 26 crossings in all coordinates changed their barriers by about 20% of their mean, and lowered 5 by over 0.1 eV. In a small cell, VASP's HSE06 repeated 172 sums of the two relaxation energies to 0.3% of their mean in the wider gaps, and to 0.5% in the narrower. In one more it ended in another electronic state, and was 55% higher. A barrier that rests on an extended curve is rough. Searching 61 defects again, with three times the random moves, found a lower state at 7 of their 183 stable charges (4%).", "definitions": "Q is the mass-weighted distance along the straight line from the higher charge's minimum (x = 0) to the lower's (x = 1). A charge's relaxation energy is its energy at the other's structure above its own minimum. Its phonon energy is from the cell's curvature along Q about that minimum, and its Huang–Rhys factor counts the phonons in its relaxation. A barrier on the curves is the least classical energy at which the two states meet, with the carrier at its band's edge. Tunnelling or a crossing off the line can make a real activation energy far lower, and a repulsive centre's field adds to it. Marcus's is (released − λ)²/4λ, for the mean relaxation energy λ, where the two are within twofold. A capture is inverted if it releases more than the final charge's relaxation energy. Light's energies are vertical ones, between the level and that band's edge. They're given where they lie in the gap and both charges keep the carrier on the defect, and don't show that it glows. A width is at half height, for a Gaussian. It takes one vibration along the line for all those in the cell, and so is narrower than they would give wherever soft and stiff ones both take part. A cross-section is for direct capture by many phonons alone, into one final structure, and is the coefficient over √(3kT/m), with the density-of-states mass. It leaves out capture through excited or hydrogen-like states, other vibrations, Auger capture and light, so a real one can be far larger. The carrier is taken to be in its band, though many oxides trap holes by themselves. A host's atom between the sites, with an empty site beside it, has sometimes just swung aside by about 1 Å, with its bonds whole. A small v is a vacancy.", "notes_with_values_in_HSE06_unless_they_name_another_method": ["In this host HSE06 traps a hole with no defect, about 0.24 eV from its band's edge. So a defect binds one only by as much as its level is deeper than that.", "Some of these results are doubtful; see the notes after them."], "band_gap_eV": {"HSE06": 4.21, "DD-r²SCAN": 5.54, "HISS": 5.39, "r²SCAN": 3.02}, "level_above_valence_band_eV": {"HSE06": 3.88, "DD-r²SCAN": 4.57, "HISS": 4.58, "r²SCAN": 2.89}, "distance_between_the_minima_u½Å": {"HSE06": 9.82, "DD-r²SCAN": 9.39, "HISS": 8.85, "r²SCAN": 10.0}, "longest_move_of_an_atom_Å": {"HSE06": 1.11, "DD-r²SCAN": 1.06, "HISS": 1.0, "r²SCAN": 1.13}, "part_of_each_relaxation_energy_from_ions_beyond_the_cell_eV": 0.3, "states": [{"charge": 0, "net_spin_μB": 0, "structure_in_HSE06": "One Ga lies between the sites, with 3 O at 1.80 to 1.81 Å. One C lies on a 4-fold site of O, with 4 Ga at 1.92 to 1.96 Å. A 4-fold site of Ga is empty, 1.08 Å from the Ga and 4.13 Å from the C. A 3-fold site of O is empty, 2.90 Å from the Ga and 2.40 Å from the C. The two empty sites are 1.83 Å apart. Those two atoms are 5.15 Å apart.", "relaxation_energy_eV": {"HSE06": 1.72, "DD-r²SCAN": 1.81, "HISS": 1.86, "r²SCAN": 1.53}, "phonon_energy_meV": {"HSE06": 18, "DD-r²SCAN": 17, "HISS": 16, "r²SCAN": 18}, "Huang_Rhys_factor": {"HSE06": 83.0, "DD-r²SCAN": 91.0, "HISS": 99.0, "r²SCAN": 73.0}}, {"charge": -1, "net_spin_μB": 1, "structure_in_HSE06": "One C lies on a 4-fold site of O, with 4 Ga at 1.93 to 1.96 Å. A 3-fold site of O is empty, 2.41 Å from the C.", "relaxation_is_a_rough_one_from_an_extended_curve_in": "HSE06, DD-r²SCAN, HISS and r²SCAN", "relaxation_energy_eV": {"HSE06": 2.88, "DD-r²SCAN": 3.1, "HISS": 2.7, "r²SCAN": 2.94}, "phonon_energy_meV": {"HSE06": 23, "DD-r²SCAN": 24, "HISS": 24, "r²SCAN": 22}, "Huang_Rhys_factor": {"HSE06": 120.0, "DD-r²SCAN": 120.0, "HISS": 100.0, "r²SCAN": 120.0}}], "electron_capture": {"reaction": "C_O–v_O(0) + e⁻ → C_O–v_O(-1)", "centre": "neutral", "energy_released_eV": {"HSE06": 0.32, "DD-r²SCAN": 0.97, "HISS": 0.81, "r²SCAN": 0.13}, "barrier_rests_on_an_extended_curve_in": "DD-r²SCAN and r²SCAN", "Marcus's_barrier_eV": {"HSE06": 0.42, "DD-r²SCAN": 0.22, "HISS": 0.24, "r²SCAN": 0.49}, "absorbed_light_that_frees_the_carrier_eV": {"HSE06": 2.04, "DD-r²SCAN": 2.78, "HISS": 2.67, "r²SCAN": 1.67}, "direct_multiphonon_cross_section_at_300_K_cm²": {"HSE06": 2.3e-22, "DD-r²SCAN": 4.7e-19, "HISS": 2.8e-19, "r²SCAN": 4.9e-23}, "its_range_among_the_hybrids_in_decades": 3.3, "in_HSE06": {"coupling_eV_per_u½Å": 0.1, "coupling_taken_at": "C_O–v_O(-1)", "Sommerfeld_factor_at_300_K": 1.0, "coefficient_at_300_K_cm³_per_s": 5.2e-15, "cross_section_cm²": {"150 K": "under 1e-24", "450 K": 1.2e-19}, "its_activation_energy_near_300_K_eV": 0.48}}, "hole_capture": {"reaction": "C_O–v_O(-1) + h⁺ → C_O–v_O(0)", "centre": "attractive", "energy_released_eV": {"HSE06": 3.88, "DD-r²SCAN": 4.57, "HISS": 4.58, "r²SCAN": 2.89}, "barrier_on_the_curves_eV": {"DD-r²SCAN": "over 2.5", "HISS": "over 2.5"}, "Marcus's_barrier_eV": {"HSE06": 0.27, "DD-r²SCAN": 0.46, "HISS": 0.58, "r²SCAN": 0.05}, "emitted_light_eV": {"HSE06": 2.17, "DD-r²SCAN": 2.76, "HISS": 2.72, "r²SCAN": 1.35}, "its_width_at_0_K_eV": {"HSE06": 0.45, "DD-r²SCAN": 0.46, "HISS": 0.48, "r²SCAN": 0.42}, "doubts_on_the_cross_section": "The coupling along the line is very weak, as it is where symmetry forbids it, so other vibrations, or a band just past the edge, may carry the capture. An attractive centre often captures much faster through its hydrogen-like states.", "direct_multiphonon_cross_section_at_300_K_cm²": {"HSE06": "under 1e-24", "DD-r²SCAN": "under 1e-24", "HISS": "under 1e-24", "r²SCAN": 5.2e-22}, "in_HSE06": {"coupling_eV_per_u½Å": 0.0035, "coupling_taken_at": "C_O–v_O(-1)", "Sommerfeld_factor_at_300_K": 28.0}}, "agreement_between_methods": {"the_level_lies": {"in the gap's upper half": "HSE06, DD-r²SCAN, HISS and r²SCAN"}, "the_lower_barrier_on_the_curves_is": {"the electron's": "HSE06, DD-r²SCAN, HISS and r²SCAN"}, "the_electron's_capture_is": {"not inverted": "HSE06, DD-r²SCAN, HISS and r²SCAN"}, "the_hole's_capture_is": {"inverted": "HSE06, DD-r²SCAN, HISS and r²SCAN"}, "range_of_λ_among_the_hybrids_as_percent_of_its_mean": 7}, "atoms_in_HSE06": {"orbital_that_takes_the_carrier": "By Löwdin's projections at x = 0.6 and one k-point, which can make like atoms differ, it has 35% on Ga1 (mostly p), and 12% on the half of the atoms that is furthest from the defect.", "bonds_and_near_distances_that_change_most_Å_from_0_to_-1": ["O4–Ga1 2.348 → 3.431", "Ga1–Ga3 4.471 → 3.479", "Ga1–Ga2 4.467 → 3.481", "O6–Ga9 2.121 → 2.004", "Ga7–O4 2.013 → 1.926", "Ga1–O3 1.809 → 1.893", "Ga8–O5 2.018 → 1.939", "Ga6–O7 1.763 → 1.830", "Ga2–Ga3 3.293 → 3.262"], "shortest_distances_between_a_vacancy's_neighbours_Å": ["Ga–Ga 3.29 → 3.26 (3.04 in the perfect crystal)", "Ga–Ga 4.47 → 3.48 (3.30 in the perfect crystal)", "Ga–Ga 4.47 → 3.48 (3.30 in the perfect crystal)"], "columns": "atom | place at x = 0, in Å from the defect's middle | move to x = 1, in Å | moments at x = 0 and 1, in μB | Bader charges likewise", "nearest_atoms": ["Ga1 | 0.42 0.02 2.23 | -0.43 -0.02 -1.02 | 0.00 0.47 | 1.97 1.37", "C1 | -0.01 -0.01 -2.91 | 0.01 0.01 0.01 | 0.00 0.04 | -1.59 -1.59", "O1 | 1.07 1.51 1.45 | -0.04 0.00 0.09 | 0.00 0.07 | -1.33 -1.33", "O2 | 1.06 -1.49 1.47 | -0.04 -0.02 0.07 | 0.00 0.07 | -1.33 -1.33", "O3 | -1.34 -0.01 2.63 | 0.02 0.00 -0.06 | 0.00 0.05 | -1.34 -1.34", "Ga2 | 0.01 -1.65 -1.90 | -0.03 0.01 0.03 | 0.00 0.04 | 1.77 1.75", "Ga3 | -0.01 1.65 -1.92 | -0.01 -0.02 0.05 | 0.00 0.04 | 1.78 1.75", "Ga4 | 1.35 -0.01 -4.29 | 0.01 0.00 0.01 | 0.00 0.01 | 1.75 1.75", "Ga5 | -1.75 -0.01 -3.80 | 0.01 0.01 0.02 | 0.00 0.01 | 1.85 1.85", "O4 | 0.45 1.39 4.13 | -0.03 0.11 0.13 | 0.00 0.00 | -1.35 -1.34", "O5 | 0.45 -1.44 4.18 | -0.03 -0.09 0.10 | 0.00 0.00 | -1.35 -1.34", "O6 | 2.67 0.00 3.22 | 0.09 0.00 0.05 | 0.00 0.00 | -1.36 -1.35", "Ga6 | 1.54 -0.02 4.71 | -0.12 0.01 -0.14 | 0.00 0.00 | 1.95 1.98", "Ga7 | -1.55 1.50 4.00 | 0.08 0.00 -0.05 | 0.00 0.00 | 2.04 2.05", "Ga8 | -1.55 -1.53 3.99 | 0.07 0.00 -0.05 | 0.00 0.00 | 2.04 2.05", "O7 | 1.89 -0.03 6.44 | -0.05 0.00 -0.09 | 0.00 0.00 | -1.32 -1.34", "Ga9 | 4.67 0.00 3.92 | -0.03 0.00 0.03 | 0.00 0.00 | 2.05 2.05"]}, "curves_in_HSE06": {"columns": "x | Q in u½Å | the cell's energy in eV above its own minimum, of C_O–v_O(0) | of C_O–v_O(-1). Brackets mark a point that the curve leaves out, as one charge's electrons are changing their state there or before it, and a dash one that wasn't obtained.", "points": ["-0.59 | -5.78 | 2.654 | (3.611)", "-0.47 | -4.59 | 1.446 | (2.416)", "-0.34 | -3.31 | 0.639 | (1.618)", "-0.23 | -2.23 | 0.252 | (1.236)", "0.00 | 0.00 | 0.000 | (0.984)", "0.10 | 0.98 | 0.029 | (1.007)", "0.20 | 1.96 | 0.099 | (1.061)", "0.30 | 2.95 | 0.188 | (1.110)", "0.40 | 3.93 | 0.285 | (1.101)", "0.50 | 4.91 | 0.387 | (0.978)", "0.60 | 5.89 | 0.504 | 0.751", "0.70 | 6.87 | 0.650 | 0.481", "0.80 | 7.85 | 0.843 | 0.234", "0.90 | 8.84 | 1.096 | 0.062", "1.00 | 9.82 | 1.419 | 0.000", "1.15 | 11.31 | 2.043 | 0.152", "1.30 | 12.79 | 2.810 | 0.587", "1.48 | 14.48 | 3.845 | 1.352", "1.69 | 16.60 | 5.291 | 2.521"]}, "host_crystal": {"primitive_cell_Å": ["0.0000 3.0398 0.0000", "-1.3888 0.0000 5.6410", "6.1283 -1.5199 0.0022"], "supercell_matrix": [[-2, -2, -1], [-4, 1, 0], [1, -1, -2]], "nearest_image_Å": 12.6, "means_over_directions_in_r²SCAN": {"optical_permittivity": 3.78, "static_permittivity": 11.0, "mean_longitudinal_optical_phonon_meV": 80}, "masses_of_one_band_and_valley_in_HSE06": {"electron": {"density_of_states": 0.27, "harmonic_mean": 0.27}, "hole": {"density_of_states": 3.7, "harmonic_mean": 3.6}}}, "notes_on_the_results": {"notes_with_values_in_HSE06_unless_they_name_another_method": ["C_O–v_O(-1) is never the lowest charge (a negative U), by at least 0.15 eV: 0 and -2 are equal at 3.73 eV from the valence band's edge, though their lowest states and its own aren't all on one kind of site.", "When the lowest C_O–v_O(0) was given an electron, a carrier stayed spread over the cell as it relaxed.", "In HSE06, DD-r²SCAN, HISS and r²SCAN an atom moves by over 0.6 Å, so one straight vibration describes the change only roughly.", "In DD-r²SCAN and HISS the bound on the hole's barrier holds only on this straight line. Two parabolas with the mean relaxation energy would cross at under half that height, so a bent path may be far lower."]}, "run_times": ["HSE06 relaxation and search for lower electronic states in our DFT code, 4 runs (169 atoms): 22 to 35 s each on one H100.", "HSE06 in our DFT code: both charges' relaxations, the points of both curves, and the searches for lower electronic states (169 atoms): 238 s on one H100.", "HSE06 relaxation of the perfect supercell, and band edges in the primitive cell, in our DFT code (170 atoms): 19 s on one H200.", "HSE06 electron–phonon couplings with the band edges in our DFT code (169 atoms): 111 s on one H100.", "DD-r²SCAN in our DFT code: both charges' relaxations, the points of both curves, and the searches for lower electronic states (169 atoms): 298 s on one H100.", "DD-r²SCAN relaxation of the perfect supercell, and band edges in the primitive cell, in our DFT code (170 atoms): 17 s on one H200.", "HISS in our DFT code: both charges' relaxations, the points of both curves, and the searches for lower electronic states (169 atoms): 337 s on one H100.", "HISS relaxation of the perfect supercell, and band edges in the primitive cell, in our DFT code (170 atoms): 51 s on one H200.", "r²SCAN in our DFT code: both charges' relaxations, the points of both curves, and the searches for lower electronic states (169 atoms): 1,479 s on 32 vCPUs (AMD EPYC 9755).", "r²SCAN relaxation of the perfect supercell, and band edges in the primitive cell, in our DFT code (170 atoms): 20 s on 32 vCPUs (AMD EPYC)."]}